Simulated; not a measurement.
{"formula": "RuIrZnGa", "space_group": "F-43m", "property": "magnetic ground state among collinear orders", "method": {"name": "r²SCAN", "program": "dft", "known_error": "On metals with no moment on V to Ni or in an f shell in our tests, it told rightly whether a magnet has a net moment or is an antiferromagnet in 4 of 7, gave moments to 7 of 18 that have no magnetic order, and made weak magnets' moments several times too large. Its competing phases and elements may have used any of our builds. Put on one zero, their energies agreed within 0.13 meV per atom in nine of ten, but about one magnetic run in fifty ended in another state."}, "notes": ["The moments are spins alone, and a site's is that within a sphere whose radius is about 0.4 of its atom's shortest bond.", "The values with spin–orbit coupling rest on a further run, with no atom moved and the spins started along c. All the others leave it out."], "caution": "Some of these results are doubtful; see the notes after them.", "structure": {"cell": {"a": 6.002}, "sites": [["Ru", "4a", 0, 0, 0], ["Ir", "4b", 0.5, 0.5, 0.5], ["Zn", "4c", 0.25, 0.25, 0.25], ["Ga", "4d", 0.75, 0.75, 0.75]], "relaxed_in": "r²SCAN", "starting_structure": "a calculated one from the Alexandria database"}, "values": {"magnetic_order": "ferromagnetic", "kind_of_order_is_decided_in_this_method": false, "net_moment_μB_per_formula_unit": 0.19, "magnetisation_T": 0.04, "site_moments_μB": {"Ru": 0.12, "Ir": 0.06}, "spin_polarisation_at_fermi_level_percent": -14, "with_spin_orbit": {"sizes_of_spin_moments_μB": {"Ru": 0.0}, "net_spin_moment_μB_per_formula_unit": 0.0}, "without_it_on_the_same_k_points": {"sizes_of_spin_moments_μB": {"Ru": 0.18}, "net_spin_moment_μB_per_formula_unit": 0.28}, "list_of_orders": [{"order": "parallel spins", "energy_meV_per_magnetic_atom": 0}, {"order": "no moments", "energy_meV_per_magnetic_atom": 0.5}]}, "ground_state": {"method": "r²SCAN", "program": "dft", "energy_above_hull_meV_per_atom": 73}, "notes_on_the_results": {"notes": ["By their coarse meshes of k-points, the list's energies can be several meV off.", "The polarisation is averaged over about 0.1 eV, and is negative since it favours the minority spin.", "The magnetic order is undecided, since the lowest states are too close to rank with confidence. The values are for one of them. DFT often gives a metal weak moments that the real one lacks, so this one's may not be real.", "This is the lowest state found from seven collinear starts. The list's distances and energies, per Ru or Ir atom, are from rougher runs with fewer k-points, on the structure relaxed from parallel spins. With the two compared states relaxed and with the full k-points, the best other state lies 0.3 meV per Ru or Ir atom higher.", "Its states at the Fermi level have no value with spin–orbit coupling, since the ground state and the further runs with it and without it don't all have the same net moment, which may or may not be the coupling's doing.", "The moments vanish in a run with spin–orbit coupling, so the magnetic order that is given may exist only without it."]}}